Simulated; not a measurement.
{"formula": "HfNiIrGa", "space_group": "F-43m", "property": "magnetic moments under pressure", "method": {"name": "r²SCAN, from cells of slightly less and more volume with the shape and atoms relaxed, at 0 K", "program": "dft", "known_error": "In our tests of r²SCAN on three strongly magnetic metals, the net moment's fall with pressure was within 12% of the measured one in two of them, but three times too small in YFe₂, and in 29 crystals whose d ln m/d ln V was 1 or more, another meta-GGA found no magnetic order in half, and typically differed by a factor of two in the rest."}, "notes": ["The values leave out spin–orbit coupling.", "The remaining notes are on the crystal's structure and ground state.", "r²SCAN can give a metal moments that are too large, or that the real one lacks, and can choose the wrong order."], "structure": {"cell": {"a": 6.197}, "sites": [["Hf", "4a", 0, 0, 0], ["Ni", "4c", 0.25, 0.25, 0.25], ["Ir", "4d", 0.75, 0.75, 0.75], ["Ga", "4b", 0.5, 0.5, 0.5]], "relaxed_in": "r²SCAN", "starting_structure": "a calculated one from the Alexandria database"}, "values": {"log_moment_slope_with_log_volume": 1.13, "hydrostatic_bulk_modulus_GPa": 201}, "ground_state": {"method": "r²SCAN", "program": "dft", "energy_above_hull_meV_per_atom": 56, "magnetic_order": "antiferromagnetic"}, "notes_on_the_results": {"notes": ["With 2% less and more volume (steps of 0.02 in ln V), and the shape and atoms relaxed, in the same magnetic order, the pressure changes by +4.20 and −3.84 GPa, which is a bulk modulus of 201 GPa.", "The integral of the spin density's size, which is 0.26 μB per atom, changes by −2.31% when squeezed and by +2.20% when stretched, so d ln m/d ln V is 1.13.", "The remaining notes are on the crystal's structure and ground state.", "Spin–orbit coupling takes the ground state's density of states at the Fermi level from 0.16 to 0.22 per eV per atom."]}, "run_times": {"this_property": ["r²SCAN relaxation in a fixed cell, 5 runs (8 atoms, 864 k-points, spin-polarised): from 21 s (2 steps) to 50 s (3 steps) on 16 vCPUs, summing to 3.0 min."]}}